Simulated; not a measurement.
{"formula": "SrGe2F6", "space_group": "C2/c", "property": "Bader charges", "method": {"name": "r²SCAN, with Bader's analysis of the density", "program": "our DFT code", "known_error": "In our tests on over 100 crystals, our DFT code's and VASP's mean charges of an element differed by 0.01 e in the median, and by about 0.3 e at most, in perchlorates, where our DFT code's match a calculation with all the electrons."}, "notes": ["A Bader charge is not an oxidation state: in a salt it's usually smaller, and in an alloy it also counts how the atoms share the space.", "Our own script averages the atoms' charges, and gives any maximum of the density on a bond between two like atoms of a non-metal or metalloid to those atoms.", "The remaining notes are on the crystal's structure and ground state.", "The gap of a halide in r²SCAN is typically 25 to 35% too narrow, by our tests."], "values": {"mean_charges_e": {"Sr": 1.76, "Ge": 1.49, "F": -0.79}, "mean_basin_volumes_Å3": {"Sr": 17.1, "Ge": 21.0, "F": 16.3}}, "structure": {"cell": {"a": 10.221, "b": 11.453, "c": 7.892, "beta": 132.78}, "sites": [["Sr", "4e", 0, 0.0772, 0.25], ["Ge", "8f", 0.1314, 0.3818, 0.1392], ["F", "8f", 0.1193, 0.0897, 0.6774], ["F", "8f", 0.1726, 0.2333, 0.259], ["F", "8f", 0.1812, 0.4427, 0.3958]], "relaxed_in": "r²SCAN", "starting_structure": "a calculated one from the Alexandria database"}, "ground_state": {"method": "r²SCAN", "program": "our DFT code", "energy_above_hull_meV_per_atom": 87, "magnetic_order": "none"}, "notes_on_the_results": {"notes": ["The basins leave out 8% of the cell, where the density is under 0.001 electrons per bohr³."]}, "run_times": {"this_property": ["Our DFT code, r²SCAN single point with Bader charges (18 atoms, 5×5×5 k-mesh): 13 s on 16 vCPUs (AMD EPYC)."]}}